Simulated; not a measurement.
{"formula": "Ca2CrNbO6", "space_group": "I4/m", "property": "magnetic ground state among collinear orders", "method": {"name": "r²SCAN+U (U = 1 eV on Cr)", "program": "dft", "known_error": "On oxides and halides with a U in our tests, it told rightly whether a magnet has a net moment or is an antiferromagnet in 158 of 184, missed measured ordered moments by 0.3 μB on average, and gave an order to 10 of 11 that really have none. Its competing phases and elements may have used any of our builds. Put on one zero, their energies agreed within 0.13 meV per atom in nine of ten, but about one magnetic run in fifty ended in another state."}, "notes": ["The moments are spins alone, and a site's is that within a sphere whose radius is about 0.4 of its atom's shortest bond.", "In our tests on oxides, the gap in r²SCAN with a U missed measured ones by 0.5 eV on average, and was about as often too wide as too narrow."], "caution": "Some of these results are doubtful; see the notes after them.", "values": {"magnetic_order": "antiferromagnetic", "kind_of_order_is_decided_in_this_method": true, "net_moment_μB_per_formula_unit": 0.0, "site_moments_μB": {"Cr": [2.35, -2.35]}, "list_of_orders": [{"order": "the ground state's order (spins opposed in none of the Cr–Cr pairs at 5.42 Å and all at 5.49 Å)", "energy_meV_per_magnetic_atom": -22}, {"order": "spins opposed in all of the Cr–Cr pairs at 5.42 Å and half at 5.49 Å", "energy_meV_per_magnetic_atom": -16.4}, {"order": "spins opposed in half of the Cr–Cr pairs at 5.42 Å and half at 5.49 Å", "energy_meV_per_magnetic_atom": -15.3}, {"order": "parallel spins", "energy_meV_per_magnetic_atom": 0}]}, "structure": {"cell": {"a": 5.422, "c": 7.849}, "sites": [["Ca", "4d", 0, 0.5, 0.25], ["Cr", "2a", 0, 0, 0], ["Nb", "2b", 0, 0, 0.5], ["O", "4e", 0, 0, 0.2493], ["O", "8h", 0.1882, 0.3115, 0]], "relaxed_in": "r²SCAN+U (U = 1 eV on Cr)", "starting_structure": "a calculated one from the Open Quantum Materials Database"}, "ground_state": {"method": "r²SCAN+U", "program": "dft", "energy_above_hull_meV_per_atom": 27}, "notes_on_the_results": {"notes": ["By their coarse meshes of k-points, the list's energies can be several meV off.", "The crystal lies 27 meV per atom above another structure of this formula, one from our own calculations in space group P2_1/c.", "Spins are parallel out to 5.42 Å, and opposed in all of the Cr–Cr pairs at 5.49 Å and in none at 7.67 Å. The spins form alternating (001) layers, 3.9 Å apart.", "This is the lowest state found from five collinear starts. The list's distances and energies, per Cr, are from rougher runs with fewer k-points, on the structure relaxed from parallel spins. With the full k-points, and relaxed only where that promised a gain, this state lies 22 meV per Cr below parallel spins. Relaxing this order promised next to no gain, so its structure is the one to which the parallel start relaxed. The list leaves out the state without moments, which lies at +2835."]}}